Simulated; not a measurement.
{"guest": "Al", "face": "Ti₅Si₃(0001)", "about": "Al in place of Ti, from the face inwards. That bears on whether it gathers at the face of a growing film of Ti5Si3, or is buried in it. The face was cut from the crystal with a = 7.44, c = 5.10 Å, with Si and Ti outermost. In r²SCAN+rVV10 a thinner clean slab has a lower magnetic state, which isn't used.", "method": "Plane-wave PAW DFT in VASP 6.6.1, with its usual datasets at 450 eV. rev-vdW-DF2 made the structures, from the proposals of the learned potential PET-MAD. RPBE, BEEF-vdW and r²SCAN+rVV10 are single points on those, with all lengths scaled to each one's own lattice. The face is an ideal one, in a small cell with no other defect, and energies are electronic unless they say otherwise. The slab is Ti28Si18, 12.8 Å thick with its lowest 16 atoms held, in a cell of 0.48 nm² by 26.3 Å. Its k-mesh is 3×3 for structures and 5×5 for energies, which are extrapolated from a Gaussian smearing of 0.2 eV, and have a dipole correction. The slab's runs have no spin, and each state was tested for a magnet from one start in rev-vdW-DF2. Against rev-vdW-DF2's, lengths are +1.1% in RPBE, +0.2% in BEEF-vdW, +0.0% in r²SCAN+rVV10. The guest is counted from solid Al, and the atom that it replaces from solid Ti, which needn't be in equilibrium with this compound.", "search": "One Ti atom was replaced in each of 4 of its planes, which belong to 2 unlike sublattices. Energies are compared within each. At each site, PET-MAD relaxed 32 starts up to 1.5 Å off the site, and DFT the lowest one or two that stayed within 2.4 Å of it and left the other atoms on theirs. Any structure in which whole planes of the film had slid was set aside, even if lower, since these values are for the unfaulted film. The guest may be lower between the atoms, on top of the face, or where a neighbour has filled the site, none of which is sought here, and nor is any barrier.", "known_errors": ["Our check against measurements, mostly quoted ones, had only lone atoms in pure metals, with no halogen and only two on a lattice site. It added the interstitials' zero-point energies. For the deepest H's energy against the enthalpy of solution in the bulk, in 14 cases (H), rev-vdW-DF2 was off by a mean 0.11 eV (24% of their mean size), and by 21% in the changes between them, which met our mark. The first figure is 42% in RPBE, 52% in BEEF-vdW and 23% in r²SCAN+rVV10. For the face's state against the deepest, beside the enthalpy of segregation, in 15 cases (C, S, Si and H), rev-vdW-DF2 was off by a mean 0.29 eV (23% of their mean size), and by 56% in the changes between them, which missed our mark. The first figure is 25% in RPBE, 25% in BEEF-vdW and 30% in r²SCAN+rVV10. Those on a lattice site were off by 0.70 eV (50%) and 0.75 eV (79%), against measurements that we had marked beforehand as weak.", "In random samples, the differences between a case's states and tops moved by a mean 0.01 eV (1% of their mean size) and at most 0.10 eV, in 174 cases, with two more k-points each way in rev-vdW-DF2. Lone atoms' formation energies then moved by a mean 0.01 eV (1% of their mean size) and at most 0.14 eV, in 171 cases. The Bader charges' grid wasn't tested.", "Our DFT code, a second code with its own datasets, differed on the energies between states and tops by a mean 0.02 eV (1% of their mean size) and at most 0.14 eV, in 122 cases, and in r²SCAN+rVV10 by a mean 0.02 eV (1% of their mean size) and at most 0.15 eV, in 122 cases. It didn't repeat the formation energies.", "On lattice sites, a larger slab moved those differences in rev-vdW-DF2 by a mean 0.11 eV (13% of their mean size) and at most 0.53 eV, in 18 cases, and the formation energies by a mean 0.09 eV (5% of their mean size) and at most 0.59 eV, in 20 cases.", "Between the atoms, a larger slab moved those differences in rev-vdW-DF2 by a mean 0.08 eV (4% of their mean size) and at most 0.37 eV, in 9 cases, and the formation energies by a mean 0.05 eV (4% of their mean size) and at most 0.20 eV, in 9 cases.", "With three times the starts, on the same potential, 1 of 119 states and 1 of 15 tops were new or over 0.05 eV lower."], "sites": [{"site_under_the_outermost_atoms_Å": 0.2, "sublattice": "A", "the_guest_lies": "in the site", "formation_energy_eV": {"rev-vdW-DF2": 0.09, "RPBE": 0.21, "BEEF-vdW": 0.16, "r²SCAN+rVV10": 0.19, "range": "0.12 eV, 74% of their mean size", "signs": "agree"}, "energy_over_that_at_5.1_Å_eV": {"rev-vdW-DF2": -1.15, "RPBE": -1.06, "BEEF-vdW": -1.09, "r²SCAN+rVV10": -1.2, "range": "0.14 eV, 12% of their mean size", "signs": "agree"}, "in_rev-vdW-DF2": {"move_off_the_site_Å": 0.22, "height_over_the_clean_face's_outermost_atoms_Å": -0.28, "nearest_neighbours_Å": {"Si": [2.59, 2.59, 2.69, 2.99], "Ti": [2.96, 2.96, 2.97, 2.97, 3.05, 3.05]}, "bader_charge_e": 0.77, "largest_move_of_a_film_atom_Å": 0.14, "it_and_its_neighbours_Å": "Al 0.00 0.00 -0.28; Si -0.17 -2.58 -0.07; Si -0.17 2.58 -0.07; Si 1.26 0.00 -2.66; Ti -0.78 1.60 -2.65; Ti -0.78 -1.60 -2.65; Ti -2.53 1.56 -0.23; Ti -2.53 -1.56 -0.23; Si 2.97 0.00 0.03; Ti 2.06 2.09 -1.12; Ti 2.06 -2.09 -1.12"}}, {"site_under_the_outermost_atoms_Å": 1.1, "sublattice": "B", "the_guest_lies": "in the site", "formation_energy_eV": {"rev-vdW-DF2": 1.05, "RPBE": 1.07, "BEEF-vdW": 1.06, "r²SCAN+rVV10": 1.17, "range": "0.12 eV, 11% of their mean size", "signs": "agree"}, "energy_over_that_at_3.8_Å_eV": {"rev-vdW-DF2": 0.0, "RPBE": 0.03, "BEEF-vdW": 0.03, "r²SCAN+rVV10": 0.05, "range": "0.05 eV, of values near zero", "signs": "too near zero to tell"}, "in_rev-vdW-DF2": {"move_off_the_site_Å": 0.14, "height_over_the_clean_face's_outermost_atoms_Å": -0.99, "nearest_neighbours_Å": {"Si": [2.54, 2.54, 2.54, 2.83, 2.83, 2.83], "Ti": [2.81, 2.96, 2.96, 2.96]}, "bader_charge_e": 1.45, "largest_move_of_a_film_atom_Å": 0.05, "it_and_its_neighbours_Å": "Al 0.00 0.00 -0.99; Si 0.82 2.18 0.02; Si -2.30 -0.38 0.02; Si 1.48 -1.80 0.02; Ti 0.00 0.00 -3.80; Si -0.78 2.18 -2.61; Si -1.50 -1.77 -2.61; Si 2.28 -0.41 -2.61; Ti 2.80 0.55 -0.22; Ti -1.88 2.16 -0.22; Ti -0.93 -2.70 -0.22"}}, {"site_under_the_outermost_atoms_Å": 3.8, "sublattice": "B", "the_guest_lies": "in the site", "formation_energy_eV": {"rev-vdW-DF2": 1.05, "RPBE": 1.04, "BEEF-vdW": 1.02, "r²SCAN+rVV10": 1.11, "range": "0.09 eV, 9% of their mean size", "signs": "agree"}, "in_rev-vdW-DF2": {"move_off_the_site_Å": 0.04, "height_over_the_clean_face's_outermost_atoms_Å": -3.81, "nearest_neighbours_Å": {"Ti": [2.58, 2.66, 3.13, 3.13, 3.13, 3.14, 3.14, 3.14], "Si": [2.62, 2.62, 2.62, 2.67, 2.67, 2.67]}, "bader_charge_e": 1.4, "largest_move_of_a_film_atom_Å": 0.03, "it_and_its_neighbours_Å": "Al 0.00 0.00 -3.81; Ti 0.00 0.00 -6.39; Si -1.50 -1.75 -2.57; Si 2.27 -0.42 -2.57; Si -0.77 2.18 -2.57; Ti 0.00 0.00 -1.15; Si -2.28 -0.39 -5.14; Si 0.81 2.17 -5.14; Si 1.47 -1.78 -5.14; Ti 0.91 -2.73 -2.59; Ti 1.91 2.15 -2.59; Ti -2.82 0.58 -2.59; Ti -1.87 2.15 -5.12; Ti -0.93 -2.70 -5.12; Ti 2.80 0.55 -5.12"}}, {"site_under_the_outermost_atoms_Å": 5.1, "sublattice": "A", "the_guest_lies": "in the site", "formation_energy_eV": {"rev-vdW-DF2": 1.24, "RPBE": 1.27, "BEEF-vdW": 1.25, "r²SCAN+rVV10": 1.39, "range": "0.15 eV, 12% of their mean size", "signs": "agree"}, "in_rev-vdW-DF2": {"move_off_the_site_Å": 0.06, "height_over_the_clean_face's_outermost_atoms_Å": -5.13, "nearest_neighbours_Å": {"Si": [2.6, 2.6, 2.75, 2.84, 2.92], "Ti": [3.11, 3.11, 3.12, 3.12, 3.12, 3.12, 3.14, 3.14, 3.17, 3.17]}, "bader_charge_e": 0.92, "largest_move_of_a_film_atom_Å": 0.12, "it_and_its_neighbours_Å": "Al 0.00 0.00 -5.13; Si -0.31 -2.58 -5.11; Si -0.31 2.59 -5.11; Si 2.75 0.00 -5.16; Si 1.15 0.00 -7.73; Si 1.20 0.00 -2.47; Ti -2.69 -1.57 -5.13; Ti -2.69 1.57 -5.13; Ti -0.86 -1.59 -7.68; Ti -0.86 1.59 -7.68; Ti -0.86 1.58 -2.58; Ti -0.86 -1.58 -2.58; Ti 1.94 2.11 -3.84; Ti 1.94 -2.11 -3.84; Ti 1.94 -2.15 -6.41; Ti 1.94 2.15 -6.41"}}], "doubts": ["Some of these results are doubtful; see the notes after them."], "notes_on_the_results": {"doubts": ["The state at 3.8 Å wasn't fully relaxed, and has a force of 0.08 eV/Å.", "The state at 5.1 Å may be a magnet, as its test with spin gave no usable energy."]}, "run_times": ["rev-vdW-DF2 single points on a crystal at several volumes in VASP, 3 runs (1 to 16 atoms): 364 to 1,258 s each on 16 vCPUs (AMD EPYC, Intel Xeon).", "RPBE single points on a crystal at several volumes in VASP, 3 runs (1 to 16 atoms): 19 to 595 s each on 16 vCPUs (AMD EPYC).", "BEEF-vdW single points on a crystal at several volumes in VASP, 3 runs (1 to 16 atoms): 347 to 1,285 s each on 16 vCPUs (AMD EPYC, Intel Xeon).", "r²SCAN+rVV10 single points on a crystal at several volumes in VASP, 3 runs (1 to 16 atoms): 100 to 1,272 s each on 16 vCPUs (AMD EPYC, Intel Xeon).", "a search with the learned potential PET-MAD, 5 runs (46 atoms): 32 to 43 s each on 16 vCPUs (AMD EPYC, Intel Xeon).", "rev-vdW-DF2 relaxation of a slab in VASP, with the learned potential PET-MAD choosing the steps, 6 runs (46 atoms): 670 to 1,015 s each on 16 vCPUs (AMD EPYC, Intel Xeon).", "rev-vdW-DF2 single point on a slab in VASP, with Bader's charges by critic2, 5 runs (46 atoms): 489 to 1,152 s each on 16 vCPUs (AMD EPYC, Intel Xeon).", "RPBE, BEEF-vdW and r²SCAN+rVV10 single points on a slab in VASP, 5 runs (46 atoms): 3,241 to 4,583 s each on 16 vCPUs (AMD EPYC, Intel Xeon).", "rev-vdW-DF2 test for spin in VASP, 5 runs (46 atoms): 1,599 to 6,282 s each on 16 vCPUs (AMD EPYC, Intel Xeon)."]}